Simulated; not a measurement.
{"formula": "SrI2", "space_group": "Pnma", "property": "phonon spectrum", "method": {"name": "harmonic phonons by finite displacements in r²SCAN+rVV10", "program": "The DFT code for the forces and phonopy 4.13 for the interpolation, with our own scripts for the force constants and sums", "known_error": "In our tests of r²SCAN on insulators without moments, the highest optical frequency at Γ, without any longitudinal shift, was typically 1.3% from the measured one (91 crystals) and the entropy at 298 K 1.2% (62), with nine in ten within about 6 and 4%, but one soft polar mode was 30% too low."}, "notes": ["The force constants are from frozen waves at 8 distinct wavevectors, on a superlattice that is at least 9 Å across.", "The LO–TO splitting is from Born charges and ε∞ found by perturbation theory with r²SCAN.", "The optical frequencies at Γ are without the shift of the longitudinal modes.", "On a superlattice under 10 Å across the displacements may be off by 5% or more, since it has few of the long waves on which they rest.", "The sums over the modes are given whether or not the crystal survives to each temperature, and leave out anharmonicity and thermal expansion.", "An instability between the calculated wavevectors could be missed, as could a weak one to a uniform strain.", "The Debye temperature is that of a Debye spectrum with the same mean frequency, and can lie far from the usual one, which rests on the sound waves.", "The dispersion's lines are in the reciprocal axes of the conventional cell, and run from Γ up to the wave that doubles the primitive cell. A point with * is interpolated, which is least sure for the lowest branches, and can make a real mode imaginary. At ζ = 0 the longitudinal modes have their shift for that direction. On a superlattice under 10 Å across, a low mode with * can be off by half or more, as one was in our test of HfVGe.", "Wavevectors q are in the reciprocal axes of the conventional cell.", "The values leave out spin–orbit coupling.", "The remaining notes are on the crystal's structure and ground state.", "The gap of a halide in r²SCAN+rVV10 is typically 25 to 35% too narrow, by our tests.", "With spin–orbit coupling a gap in r²SCAN+rVV10 is usually too narrow, so it needn't be nearer the real one than the gap without."], "values": {"has_imaginary_modes": false, "highest_frequency_cm-1": 154, "optical_frequencies_at_gamma_cm-1": [32, 35, 39, 40, 47, 47, 56, 57, 61, 63, 63, 68, 72, 72, 73, 76, 85, 86, 86, 95, 95, 107, 108, 110, 110, 111, 112, 112, 119, 120, 131, 134, 138], "highest_longitudinal_frequency_at_gamma_cm-1": 154, "frequencies_at_zone_boundary_cm-1": {"q = (1/2, 0, 0)": [19, 19, 21, 21, 34, 34, 45, 45, 48, 48, 58, 58, 62, 62, 71, 71, 73, 73, 80, 80, 86, 86, 96, 96, 109, 109, 110, 110, 112, 112, 119, 119, 133, 133, 142, 142], "q = (0, 0, 1/2)": [24, 24, 29, 29, 37, 37, 44, 44, 52, 52, 60, 60, 69, 69, 71, 71, 76, 76, 78, 78, 84, 84, 90, 90, 106, 106, 111, 111, 111, 111, 113, 113, 130, 130, 149, 149], "q = (1/2, 0, 1/2)": [26, 26, 31, 31, 36, 36, 41, 41, 54, 54, 63, 63, 69, 69, 71, 71, 76, 76, 77, 77, 85, 85, 87, 87, 106, 106, 111, 111, 111, 111, 113, 113, 135, 135, 144, 144], "q = (0, 1/2, 1/2)": [38, 38, 38, 38, 43, 43, 47, 47, 62, 62, 64, 64, 67, 67, 74, 74, 77, 77, 79, 79, 85, 85, 90, 90, 102, 102, 106, 106, 116, 116, 117, 117, 127, 127, 128, 128], "q = (1/2, 1/2, 1/2)": [39, 39, 39, 39, 47, 47, 47, 47, 63, 63, 63, 63, 70, 70, 70, 70, 77, 77, 77, 77, 86, 86, 86, 86, 105, 105, 105, 105, 116, 116, 116, 116, 127, 127, 127, 127], "q = (1/2, 1/2, 0)": [42, 42, 42, 42, 48, 48, 48, 48, 62, 62, 62, 62, 66, 66, 66, 66, 72, 72, 72, 72, 84, 84, 84, 84, 107, 107, 107, 107, 116, 116, 116, 116, 135, 135, 135, 135], "q = (0, 1/2, 0)": [43, 43, 44, 44, 46, 46, 46, 46, 59, 59, 62, 62, 63, 63, 67, 67, 70, 70, 74, 74, 79, 79, 94, 94, 103, 103, 108, 108, 115, 115, 117, 117, 133, 133, 137, 137]}, "dispersion_cm-1": {"(ζ, 0, 0)": {"ζ = 0": [0, 0, 0, 32, 35, 39, 40, 47, 47, 56, 57, 61, 63, 63, 68, 72, 72, 73, 76, 85, 86, 86, 95, 96, 108, 110, 111, 111, 112, 112, 119, 120, 131, 132, 134, 149], "ζ = 1/4*": [9, 11, 18, 27, 30, 42, 44, 44, 46, 55, 57, 59, 62, 63, 69, 72, 73, 73, 78, 84, 86, 86, 95, 96, 109, 110, 110, 111, 112, 112, 119, 119, 132, 133, 135, 147], "ζ = 1/2": [19, 19, 21, 21, 34, 34, 45, 45, 48, 48, 58, 58, 62, 62, 71, 71, 73, 73, 80, 80, 86, 86, 96, 96, 109, 109, 110, 110, 112, 112, 119, 119, 133, 133, 142, 142]}, "(0, ζ, 0)": {"ζ = 0": [0, 0, 0, 32, 35, 39, 40, 47, 47, 56, 57, 61, 63, 63, 68, 72, 72, 73, 76, 85, 86, 86, 95, 95, 107, 108, 110, 111, 112, 112, 119, 120, 131, 134, 138, 147], "ζ = 1/4*": [22, 27, 34, 39, 42, 43, 46, 54, 54, 56, 57, 61, 64, 65, 67, 67, 72, 73, 74, 77, 83, 86, 90, 93, 104, 106, 110, 110, 116, 117, 119, 124, 128, 131, 133, 144], "ζ = 1/2": [43, 43, 44, 44, 46, 46, 46, 46, 59, 59, 62, 62, 63, 63, 67, 67, 70, 70, 74, 74, 79, 79, 94, 94, 103, 103, 108, 108, 115, 115, 117, 117, 133, 133, 137, 137]}, "(0, 0, ζ)": {"ζ = 0": [0, 0, 0, 32, 35, 39, 40, 47, 47, 56, 58, 61, 63, 63, 68, 72, 72, 73, 76, 85, 86, 86, 95, 95, 107, 110, 111, 111, 111, 112, 112, 119, 131, 134, 138, 154], "ζ = 1/4*": [12, 14, 29, 35, 35, 39, 41, 42, 46, 53, 55, 63, 65, 66, 71, 71, 73, 76, 80, 83, 83, 85, 87, 95, 107, 108, 110, 111, 111, 112, 112, 124, 124, 133, 143, 152], "ζ = 1/2": [24, 24, 29, 29, 37, 37, 44, 44, 52, 52, 60, 60, 69, 69, 71, 71, 76, 76, 78, 78, 84, 84, 90, 90, 106, 106, 111, 111, 111, 111, 113, 113, 130, 130, 149, 149]}}, "density_of_states": {"bin_width_cm-1": 10, "percent_of_modes": [0, 1, 3, 7, 12, 6, 13, 14, 9, 3, 9, 12, 5, 5, 2, 0]}, "mean_frequency_cm-1": 80, "mean_frequency_by_element_cm-1": {"Sr": 99, "I": 71}, "debye_temperature_of_the_mean_frequency_K": 154, "widest_gap_cm-1": 0, "zero_point_energy_meV_per_atom": 14.9, "vibrational_free_energy_meV_per_atom": {"50 K": 13, "100 K": 3, "200 K": -32, "298 K": -80, "600 K": -270, "1000 K": -582}, "vibrational_entropy_J_per_K_mol_atoms": {"50 K": 11.6, "100 K": 25.2, "200 K": 41.3, "298 K": 51.1, "600 K": 68.4, "1000 K": 81.1}, "isochoric_heat_capacity_J_per_K_mol_atoms": {"50 K": 16.2, "100 K": 22.1, "200 K": 24.2, "298 K": 24.6, "600 K": 24.9, "1000 K": 24.9}, "isochoric_specific_heat_at_298_K_J_per_g_K": 0.216, "mean_on_site_force_constant_N_per_m": {"Sr": 57, "I": 43}, "rms_displacement_along_one_axis_at_298_K_Å": {"Sr": 0.141, "I": 0.143}, "rms_displacement_along_one_axis_at_0_K_Å": {"Sr": 0.049, "I": 0.047}, "rms_displacement_by_axis_at_298_K_Å": {"Sr": {"a": 0.144, "b": 0.139, "c": 0.14}, "I": {"a": 0.139, "b": 0.154, "c": 0.137}}}, "measured": ["Measured on SrI2 (Pbca): heat capacity 18.63 cal/(mol K) (298.15 K).", "Measured on SrI2 (Pbca): heat capacity 78 J/(mol K) (298 K).", "Measured on SrI2 (Pbca): heat capacity 81.6 J/(mol K) (298 K).", "Measured on SrI2 (Pbca): standard entropy 159.12 J/(mol K) (single crystal, 298.15 K, low-temperature calorimetry).", "Measured on SrI2 (Pbca): standard entropy 159.1 J/(mol K) (298 K).", "Measured on SrI2 (orthorhombic, Pbca): standard entropy 159 J/(mol K), or 53 J/(K·mol of atoms)."], "structure": {"cell": {"a": 12.339, "b": 4.886, "c": 8.42}, "sites": [["Sr", "4c", 0.1712, 0.25, 0.13], ["I", "4c", 0.3808, 0.25, 0.8816], ["I", "4c", 0.3931, 0.25, 0.3726]], "relaxed_in": "r²SCAN+rVV10", "starting_structure": "a measured one from the Crystallography Open Database"}, "ground_state": {"method": "r²SCAN+rVV10", "program": "dft", "energy_above_hull_meV_per_atom": 0, "magnetic_order": "none"}, "notes_on_the_results": {"notes": ["The zone's boundary is listed only where a wave doubles the cell. The softest mode there has 75% of its kinetic energy on I and 25% on Sr, and moves the atoms mostly along c.", "The spectrum has no gap wider than 6 cm⁻¹."]}, "run_times": {"this_property": ["r²SCAN+rVV10 single point, 13 runs (12 atoms, 32 k-points): 11 to 32 s each on 4 vCPUs (AMD EPYC), summing to 5.0 min.", "r²SCAN+rVV10 single point, 38 runs (24 atoms, 16 k-points): 13 to 48 s each on 16 vCPUs (AMD EPYC), summing to 13 min.", "r²SCAN DFPT permittivity and Born charges with their ground state (12 atoms, 24 k-points, further k-points of its own for the field's response): 31 s on 16 vCPUs (AMD EPYC).", "phonopy, phonon spectrum and thermal properties from given force constants (12 atoms): 2 s on 4 vCPUs (AMD EPYC).", "phonopy, phonon density of states from given force constants (12 atoms): 2 s on 4 vCPUs (AMD EPYC).", "phonopy, phonon dispersion from given force constants (12 atoms): 2 s on 4 vCPUs (AMD EPYC).", "Together these used 3.9 vCPU-hours."]}}